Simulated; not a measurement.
{"formula": "CoAs3", "space_group": "Im-3", "property": "point defect", "of": {"defect": "N on As's site"}, "method": {"name": "r²SCAN supercell at one k-point, searched from several starting structures in PBEsol, corrected for its size, and set against HSE06's band edges", "program": "VASP 6.6.1, with our DFT code for the band edges and the permittivity, and pydefect 0.10.1 for the correction"}, "notes": ["Charges from +2 to −2 were calculated, in a supercell of 64 atoms whose images lie 11.6 Å apart. There, at one mean-value k-point, away from Γ, VASP relaxed 16 defect structures with PBEsol, and then, with r²SCAN, the best at each charge that the defect held. A relaxation stops, often at its first step in the second functional, once it is predicted to gain under 4 meV more in the first or 8 meV in the second, and that gain is counted. One that runs out of steps may have up to 50 meV left. The size correction (after Kumagai and Oba) uses a static permittivity of 24, from our DFT code's perturbation theory with r²SCAN. That functional gives this crystal a direct gap of only 0.18 eV, so the permittivity is a rough one, from a coarse k-mesh that avoids the points of high symmetry.", "N₂ is taken as no richer than at 1000 K and 1 bar, and all else is at 0 K.", "An electron that might trap itself beside it wasn't sought. Only the nearest neighbours are listed, so longer bonds may be left out. HSE06 may make the gap of a non-magnetic compound of Co far too wide, as it does pyrite's by over 1 eV, so levels may lie nearer one edge or both than is given. The edges' error also passes into the formation energies of charged states, and of those with a shallow or localised carrier."], "caution": "Some of these results are doubtful; see the notes after them.", "values": {"host_band_gap_eV": 0.61, "stable_charges": [0], "transition_levels": [], "formation_energy_with_fermi_level_at_valence_band_top_eV": {"+1": 4.26, "0": 3.74}, "formation_energy_with_fermi_level_in_mid_gap_eV": 3.74, "growth_for_these_energies": {"favours_the_defect": "most", "chemical_potentials_from_elements_at_0_K_eV": {"N": -1.03, "As": -0.31}, "in_equilibrium_with": ["N₂ gas at 1000 K and 1 bar", "solid CoAs₂ from the Materials Project"]}}, "structure": {"cell": {"a": 8.2}, "sites": [["Co", "8c", 0.25, 0.25, 0.25], ["As", "24g", 0, 0.1507, 0.3417]], "relaxed_in": "r²SCAN", "starting_structure": "a measured one from the Crystallography Open Database"}, "ground_state": {"method": "r²SCAN", "program": "our DFT code", "energy_above_hull_meV_per_atom": 0, "magnetic_order": "none"}, "notes_on_the_results": {"notes": ["Aligned by the mean electrostatic potential, HSE06's valence-band top lies 0.06 eV below r²SCAN's, and its conduction-band bottom 0.42 eV above r²SCAN's, whose gap is 0.13 eV with the supercell's settings. Unless it is said below, a deep level stays put while those edges move, so its depth changes by that edge's shift.", "The defect is neutral at every Fermi level, with no level in the gap.", "At a charge of 0, it has 2 As at 2.05 to 2.25 Å and 2 Co at 2.28 Å, where As had 2 Co at 2.33 Å and 2 As at 2.47 to 2.60 Å.", "With the Fermi level at the valence-band top, the formation energy is 5.16 eV at a charge of +2. By these runs that charge is never stable, and in a larger cell the defect may not keep it.", "The remaining notes are on the crystal's structure and ground state.", "In r²SCAN, a gap as narrow as this crystal's is often half the real one, or less."], "on_the_method": {"known_error": "This sort of defect wasn't checked systematically, but donors' levels deeper than 0.1 eV were 0.4 eV from measured ones on average, and anion vacancies' 0.6 eV; formation energies were 0.5 eV off for Schottky and Frenkel pairs, nearly all in halides, and a like calculation of neutral oxygen vacancies was 0.8 eV off."}}, "run_times": {"this_property": ["Our DFT code, r²SCAN single point (16 atoms, 32 k-points): 14 s on 4 vCPUs (Intel Xeon Platinum 8175M).", "Our DFT code, HSE06 single point with band energies, 2 runs (16 atoms, 4×4×4 k-mesh): 55 s (bands at 2 k-points) and 2.3 min (bands at 1 k-point) on 16 vCPUs.", "Our DFT code, r²SCAN single point with band energies (16 atoms, 4×4×4 k-mesh, bands at 4 k-points): 8 s on 4 vCPUs (Intel Xeon 6975P-C).", "Our DFT code, r²SCAN DFPT permittivity and Born charges with their ground state (16 atoms, 3×3×3 k-mesh): 26 min on 4 vCPUs (Intel Xeon 6975P-C).", "Our DFT code, r²SCAN DFPT Γ-point phonons with their ground state (16 atoms, 3×3×3 k-mesh): 93 min on 4 vCPUs (Intel Xeon Platinum 8124M).", "pydefect, finite-size charge corrections, 15 runs: 2 to 4 s each on 4 vCPUs, summing to 38 s.", "Its runs, timed or not, include those on the perfect crystal, and any on an element, but not those behind its hull of competing phases."]}}